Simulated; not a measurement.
{"formula": "CuInGa", "space_group": "P4_2/mmc", "property": "relaxed structure and formation energy", "method": {"name": "r²SCAN", "program": "dft", "known_error": "On alloys and other crystals with few anions or none in our tests, it missed measured formation enthalpies by 0.05 eV per atom and volumes by 1.5% on average. Its competing phases and elements may have used any of our builds. Put on one zero, their energies agreed within 0.13 meV per atom in nine of ten, but about one magnetic run in fifty ended in another state."}, "notes": ["A learned potential took the relaxation's first steps, and DFT finished it. No distortion of lower symmetry was looked for, except any that an order of spins or orbitals brings, so the crystal may be unstable against one.", "The hull is built from a list of measured and predicted phases of these elements, in the same method. Most of those were relaxed by a learned potential and then loosely by DFT, which in a few left the potential's cell as it was.", "In our tests the cohesive energies of 22 transition metals missed by 0.4 eV per atom on average, and a compound carries its elements' errors in proportion.", "The states at the Fermi level are averaged over about 0.1 eV.", "The formation energy is relative to fcc Cu, tetragonal In and α-Ga.", "Our list of phases has no other structure of this formula, so none was compared."], "structure": {"cell": {"a": 4.246, "c": 6.132}, "sites": [["Cu", "2c", 0, 0.5, 0], ["In", "2e", 0, 0, 0.25], ["Ga", "2f", 0.5, 0.5, 0.25]], "relaxed_in": "r²SCAN", "before_relaxation": {"source": "a calculated one from the Open Quantum Materials Database", "space_group": "P4_2/mmc", "cell": {"a": 4.316, "c": 6.18}, "sites": [["Cu", "2c", 0, 0.5, 0], ["In", "2e", 0, 0, 0.25], ["Ga", "2f", 0.5, 0.5, 0.25]]}}, "values": {"formation_energy_eV_per_atom": -0.039, "energy_above_hull_meV_per_atom": 50, "cohesive_energy_eV_per_atom": 3.08, "band_gap_eV": 0.0, "states_at_fermi_level_per_eV_per_atom": 0.31, "unenhanced_sommerfeld_coefficient_mJ_per_K2_per_mol_of_atoms": 0.73, "density_g_per_cm3": 7.45, "volume_Å3_per_atom": 18.43, "magnetic_order": "none", "dimensions_of_bonding": 3, "is_polar": false, "nearest_neighbours_Å": {"Cu–Ga": 2.62, "Cu–In": 2.62}, "neighbours": {"Cu": "4 In at 2.62 Å and 4 Ga at 2.62 Å", "In": "4 Cu at 2.62 Å, 4 Ga at 3.00 Å and 2 In at 3.07 Å", "Ga": "4 Cu at 2.62 Å, 4 In at 3.00 Å and 2 Ga at 3.07 Å"}, "lowest_mixture_of_other_formulas": [{"formula": "CuGa2", "space_group": "Fm-3m", "share_of_atoms": 0.5, "formation_energy_eV_per_atom": -0.099, "structure_is_by_analogy": true}, {"formula": "CuIn2", "space_group": "Fm-3m", "share_of_atoms": 0.5, "formation_energy_eV_per_atom": -0.078, "structure_is_by_analogy": true}], "energy_above_that_mixture_meV_per_atom": 50}, "notes_on_the_results": {"notes": ["The CuGa₂ in the mixture lies 21 meV per atom below a measured form, which is in space group P4/mmm (COD 1524302).", "No lower state came from starting with parallel spins."]}, "run_times": {"relaxation_and_ground_state": ["The learned potential PET-MAD, first guess at the structure, which DFT may not use (6 atoms): 7 s on 4 vCPUs (AMD EPYC).", "r²SCAN single point, 5 runs (6 atoms): from 5 s (294 k-points, light settings) to 9 s (294 k-points, spin-polarised, light settings) on 4 vCPUs (Intel Xeon), summing to 37 s.", "r²SCAN relaxation (6 atoms, 360 k-points, 4 steps): 10 s on 4 vCPUs (Intel Xeon).", "r²SCAN single point with band energies (6 atoms, 392 k-points, bands at 193 k-points): 14 s on 4 vCPUs (Intel Xeon).", "Together these used 4.5 vCPU-minutes."]}}